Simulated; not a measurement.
{"formula": "Au5Al3", "space_group": "Cm", "property": "orbital make-up of the electronic states", "method": {"name": "r²SCAN, with Löwdin's projections of the states", "program": "our DFT code", "known_error": "In our tests on 61 crystals, our DFT code and VASP agreed within 0.05 eV on a centre and 1 point on a share nine times in ten, but another choice of orbitals often changes a share by 10 to 60% of itself, and typically moves a centre by 0.1 eV, or by 0.3 for an early metal's d and 0.7 for a metal's p."}, "notes": ["Our DFT code projects the states on free atoms' orbitals, made orthogonal by Löwdin's method, and our own script averages over energy, so counts and shares are approximate.", "A shell's centre is the mean energy of the middle 80% of its filled states, over all its element's atoms, and its marks are the means around their 10% and 90% points. Its count includes its share of the bonds, so a formally empty shell has one too.", "Energies are from the Fermi level, and states are counted down to −12 eV, or −17 for Al 3p. A shell may have gaps between its marks, so its centre is a mean and needn't be a level. Weight in a distant band can pull a mark far out, and the centre too.", "Densities of states are of both spins, and are converged to about 5%, except beside narrow peaks and in dips. Those at the Fermi level are averaged over about 0.1 eV, so beside a steep edge they take in its tail.", "The rest of the states lies in shells that aren't named, such as most elements' outer s, or in no orbital, as between the atoms. Most metals' empty p shells aren't projected on, so their neighbours' counts and shares take in part of that weight.", "These states are calculated without spin–orbit coupling, which would split Au 5d."], "caution": "The crystal's structure or ground state is in some doubt; see the notes after the results.", "structure": {"cell": {"a": 6.661, "b": 12.664, "c": 7.048, "beta": 108.56}, "sites": [["Au", "2a", 0.0586, 0, 0.0205], ["Au", "2a", 0.5, 0, 0], ["Au", "4b", 0.1104, 0.1106, 0.39], ["Au", "4b", 0.1331, 0.3887, 0.6766], ["Au", "4b", 0.2279, 0.1767, 0.8193], ["Au", "4b", 0.5014, 0.1844, 0.2392], ["Al", "2a", -0.0159, 0, 0.6493], ["Al", "2a", 0.4353, 0, 0.3536], ["Al", "4b", 0.2855, 0.3506, 0.0583], ["Al", "4b", 0.3701, 0.2724, 0.5378]], "relaxed_in": "r²SCAN", "starting_structure": "a calculated one from the Alexandria database"}, "values": {"filled_shells": {"Au 5d": {"electrons_per_atom": 9.6, "centre_eV": -5.4, "lower_mark_eV": -7.1, "upper_mark_eV": -3.7}, "Al 3p": {"electrons_per_atom": 2.3, "centre_eV": -4.38, "lower_mark_eV": -8.2, "upper_mark_eV": -0.7}}, "states_at_the_fermi_level_per_eV_per_atom": 0.21, "mean_states_per_eV_per_atom_in_ranges_from_the_fermi_level": {"−1.5 to 0 eV": 0.29, "−0.3 to 0 eV": 0.21, "0 to 0.3 eV": 0.23, "0 to 1.5 eV": 0.28}, "shares_at_the_fermi_level_percent": {"Al 3p": 46, "Au 5d": 17, "the rest": 38}, "states_at_the_fermi_level_per_eV_per_atom_of_its_element": {"Au 5d": 0.058, "Al 3p": 0.26}}, "ground_state": {"method": "r²SCAN", "program": "our DFT code", "energy_above_hull_meV_per_atom": 54, "magnetic_order": "none"}, "notes_on_the_results": {"notes": ["Within 1.5 eV of the Fermi level the density of states, per eV and atom and averaged over about 0.1 eV, is highest (0.34) at +1.35 eV. Within 1.5 eV of the Fermi level it is lowest (0.21) at −0.15 eV.", "The remaining notes are on the crystal's structure and ground state.", "The crystal's relaxation moved far from the starting structure.", "Another structure of this formula, one from Alexandria in space group P4/mmm, lies 7 meV per atom below the crystal."]}, "run_times": {"this_property": ["Our DFT code, r²SCAN single point with density of states (16 atoms, 294 k-points, 1,440-point k-mesh for the density of states): 3.5 min on 16 vCPUs (Intel Xeon)."]}}